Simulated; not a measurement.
{"material": "amorphous Ta₀.₆Y₀.₄O₂.₁ on 4H-SiC", "family": "amorphous insulators on GaN and silicon carbide", "design": {"channel": "4H-SiC", "host": "Ta", "guest": "Y", "share": 0.4, "nitrogen": 0}, "what": "one cell of amorphous Ta₀.₆Y₀.₄O₂.₁", "formula": "Ta19Y13O67", "method": "Quenched from the melt with the learned potential PET-MAD, which also gave the vibrations, and relaxed with its cell in r²SCAN (our DFT code). The gap with vibrations is from one snapshot, so its difference from the gap at rest is noisy. A gap is at Γ. It passes over one filled level for every 20 anions, and up to as many empty ones that are spread over fewer than ten atoms. The optical permittivity is from r²SCAN in VASP.", "check_against_measurements": {"summary": "Barriers for holes were compared with 18 photoemission values from three groups, mostly of simple oxides on GaN. A change of insulator within one group's values was 0.63 eV off, against 1.03 eV for predicting no change, but among the metal oxides alone it was hardly better than predicting no change. Barriers for electrons failed the same check (1.6 eV off, no better than no change), and oxynitrides, the interface's own dipole and the other properties are unchecked.", "properties": {"barrier for holes": {"bar": "missed, with an error in a change of 0.63 eV, where 0.5 was allowed and predicting no change gives 1.03", "least_change_taken_as_resolved": "0.65 eV"}}, "failed": {"barrier for electrons": "an error in a change of 1.63 eV, against a bar of 0.50 and 1.60 for predicting no change"}}, "known_limit": "Against 12 measured cases on GaN and SiC, ten of this method's conduction edges were within about 0.8 eV, as often high as low. MgO's was about 3 eV too low, and that of an oxide of Al and Ti 1.5 eV too high. So a change in the barrier for electrons between insulators was no better than predicting none.", "caveats": ["By our own rule, a cell is partly crystallised if its cations' strongest Bragg peak is over half a perfect crystal's. Glassy ones have 0.15 to 0.4 of it, and some lie between.", "The hybrid's gaps of these glasses can miss those of real films by about 2 eV either way. Silica's is 9.9 eV against a measured 8.9 (Afanas'ev and Stesmans, 2000), and MgO's barriers on GaN are 2.3 eV for holes and 0.1 for electrons, against a measured 1.2 and 2.8 (Supardan and colleagues, 2019)."], "quench_ps": 14.1, "partly_crystallised": false, "density_g_cm3": 6.645, "optical_permittivity_zz": 3.887, "gap_ev": {"r2scan": 4.105, "hse06": 5.209, "dielectric_dependent_pbe0": 6.047, "dielectric_dependent_pbe0_with_vibrations": 5.648}, "cations": {"Ta": {"anions_around": 5.684, "median_bond_angstrom": 1.978}, "Y": {"anions_around": 6.923, "median_bond_angstrom": 2.329}}, "largest_force_left_ev_angstrom": 0.044, "structure_from_learned_potential": {"lattice_angstrom": [[11.253, 0.0, 0.0], [0.0, 11.253, 0.0], [0.0, 0.0, 11.253]], "sites_fractional": [["Ta", 0.1919, 0.0798, 0.4584], ["O", 0.846, 0.0571, 0.6634], ["O", 0.603, 0.9172, 0.2786], ["O", 0.8375, 0.8083, 0.6553], ["Ta", 0.5153, 0.4368, 0.4217], ["Y", 0.7906, 0.6655, 0.5158], ["Y", 0.271, 0.347, 0.5172], ["Ta", 0.2607, 0.5256, 0.9812], ["O", 0.3414, 0.1614, 0.8969], ["O", 0.8317, 0.5457, 0.6839], ["O", 0.199, 0.9775, 0.0255], ["Y", 0.75, 0.5857, 0.8977], ["O", 0.4874, 0.2907, 0.5199], ["O", 0.6105, 0.2381, 0.1368], ["O", 0.5288, 0.8661, 0.8109], ["Y", 0.9978, 0.6859, 0.0794], ["Ta", 0.3288, 0.8712, 0.3417], ["O", 0.2328, 0.3641, 0.0228], ["Ta", 0.7286, 0.5217, 0.1886], ["O", 0.2949, 0.9997, 0.757], ["O", 0.9064, 0.7151, 0.8997], ["O", 0.15, 0.4783, 0.4359], ["O", 0.0265, 0.0329, 0.4716], ["O", 0.3213, 0.1361, 0.5714], ["O", 0.3944, 0.7137, 0.6709], ["Ta", 0.4934, 0.6695, 0.5372], ["O", 0.829, 0.6066, 0.0853], ["O", 0.1227, 0.1717, 0.8721], ["Y", 0.4851, 0.4073, 0.7481], ["Ta", 0.931, 0.1594, 0.5694], ["Ta", 0.2446, 0.1603, 0.7472], ["O", 0.4363, 0.8071, 0.448], ["O", 0.121, 0.6017, 0.9565], ["O", 0.3153, 0.7879, 0.8795], ["Ta", 0.0812, 0.9925, 0.1351], ["Ta", 0.5804, 0.8017, 0.1483], ["O", 0.4473, 0.5974, 0.3788], ["Ta", 0.4651, 0.713, 0.8399], ["O", 0.6364, 0.4094, 0.309], ["O", 0.0835, 0.7125, 0.6891], ["Ta", 0.7487, 0.0026, 0.0356], ["O", 0.636, 0.4875, 0.0387], ["O", 0.0717, 0.559, 0.2185], ["O", 0.1117, 0.1666, 0.6182], ["O", 0.8287, 0.1154, 0.4303], ["Y", 0.9329, 0.0943, 0.8507], ["Y", 0.391, 0.9673, 0.9323], ["O", 0.6569, 0.3511, 0.6768], ["O", 0.4075, 0.8643, 0.1905], ["O", 0.7744, 0.9559, 0.8757], ["O", 0.3253, 0.5897, 0.1127], ["O", 0.6026, 0.1545, 0.3728], ["Y", 0.7732, 0.2563, 0.2962], ["O", 0.8577, 0.3129, 0.5407], ["O", 0.371, 0.3909, 0.3459], ["Y", 0.6731, 0.9347, 0.6923], ["Ta", 0.8123, 0.3802, 0.6999], ["O", 0.5726, 0.993, 0.0446], ["O", 0.3032, 0.3162, 0.7183], ["O", 0.2209, 0.7446, 0.3295], ["O", 0.0236, 0.8407, 0.1974], ["O", 0.219, 0.8991, 0.5047], ["O", 0.7747, 0.1671, 0.9725], ["O", 0.8252, 0.5578, 0.3281], ["O", 0.3429, 0.1408, 0.1237], ["O", 0.8309, 0.8537, 0.3993], ["Y", 0.0409, 0.8317, 0.3989], ["O", 0.9812, 0.655, 0.4542], ["Ta", 0.5002, 0.118, 0.5157], ["Ta", 0.9613, 0.7901, 0.7618], ["O", 0.7917, 0.3984, 0.8756], ["Ta", 0.2258, 0.1967, 0.0255], ["O", 0.628, 0.982, 0.5041], ["Ta", 0.6762, 0.3146, 0.0041], ["O", 0.9388, 0.9998, 0.0403], ["O", 0.6241, 0.7596, 0.5867], ["O", 0.4206, 0.4988, 0.5751], ["Y", 0.2365, 0.8285, 0.6937], ["O", 0.5826, 0.5958, 0.7935], ["O", 0.0934, 0.1639, 0.1298], ["Y", 0.2731, 0.557, 0.2948], ["O", 0.1773, 0.9856, 0.2952], ["O", 0.0403, 0.9316, 0.7884], ["O", 0.5423, 0.0942, 0.6705], ["O", 0.929, 0.2516, 0.7349], ["O", 0.7367, 0.8379, 0.0944], ["O", 0.6179, 0.6607, 0.2211], ["O", 0.5224, 0.7342, 0.0026], ["Ta", 0.9983, 0.5041, 0.3574], ["O", 0.9481, 0.3514, 0.3333], ["O", 0.7997, 0.3736, 0.1415], ["Ta", 0.7337, 0.9832, 0.3712], ["O", 0.7689, 0.0604, 0.2101], ["O", 0.3687, 0.5451, 0.8572], ["O", 0.5514, 0.3069, 0.9016], ["O", 0.3854, 0.0405, 0.3867], ["O", 0.626, 0.5527, 0.5018], ["Y", 0.5069, 0.0946, 0.2119], ["O", 0.1872, 0.2238, 0.3886]]}, "structure_after_r2scan": {"lattice_angstrom": [[11.121, 0.167, 0.064], [0.167, 11.316, -0.105], [0.064, -0.105, 11.254]], "sites_fractional": [["Ta", 0.1943, 0.0773, 0.4608], ["O", 0.844, 0.0542, 0.6617], ["O", 0.6066, 0.9213, 0.2739], ["O", 0.8423, 0.8065, 0.651], ["Ta", 0.5168, 0.4324, 0.4284], ["Y", 0.7929, 0.6621, 0.5175], ["Y", 0.2681, 0.3482, 0.5173], ["Ta", 0.2537, 0.5306, 0.9815], ["O", 0.3376, 0.1645, 0.9015], ["O", 0.8349, 0.5464, 0.6837], ["O", 0.2088, 0.9872, 0.0291], ["Y", 0.7387, 0.5861, 0.9048], ["O", 0.4834, 0.2904, 0.5273], ["O", 0.6083, 0.237, 0.1349], ["O", 0.5313, 0.864, 0.8084], ["Y", 0.981, 0.6988, 0.0822], ["Ta", 0.3329, 0.8686, 0.3398], ["O", 0.2155, 0.3707, 0.0178], ["Ta", 0.7247, 0.5171, 0.1907], ["O", 0.2965, 0.0018, 0.7556], ["O", 0.8947, 0.7102, 0.8994], ["O", 0.1504, 0.478, 0.4289], ["O", 0.027, 0.031, 0.4702], ["O", 0.3206, 0.1376, 0.5742], ["O", 0.3934, 0.718, 0.6705], ["Ta", 0.495, 0.6686, 0.5371], ["O", 0.8249, 0.598, 0.0861], ["O", 0.1176, 0.1722, 0.8753], ["Y", 0.4817, 0.4065, 0.7476], ["Ta", 0.9297, 0.156, 0.5704], ["Ta", 0.2426, 0.1628, 0.751], ["O", 0.4436, 0.8021, 0.4411], ["O", 0.1212, 0.6258, 0.9646], ["O", 0.3177, 0.7943, 0.8837], ["Ta", 0.0849, 0.9954, 0.1366], ["Ta", 0.5862, 0.8032, 0.1441], ["O", 0.4487, 0.5905, 0.381], ["Ta", 0.4657, 0.7134, 0.8379], ["O", 0.6412, 0.4073, 0.3126], ["O", 0.0861, 0.7032, 0.6918], ["Ta", 0.754, 0.9993, 0.0341], ["O", 0.6273, 0.4833, 0.0452], ["O", 0.0709, 0.564, 0.2129], ["O", 0.1081, 0.1546, 0.6257], ["O", 0.8273, 0.1184, 0.4299], ["Y", 0.9339, 0.0903, 0.8479], ["Y", 0.3955, 0.9725, 0.9254], ["O", 0.6574, 0.3543, 0.6694], ["O", 0.4119, 0.8617, 0.1865], ["O", 0.7783, 0.9514, 0.873], ["O", 0.3304, 0.5822, 0.1113], ["O", 0.5995, 0.1551, 0.3731], ["Y", 0.7788, 0.2533, 0.2905], ["O", 0.8692, 0.3151, 0.5413], ["O", 0.3745, 0.3869, 0.3489], ["Y", 0.675, 0.9332, 0.6895], ["Ta", 0.8125, 0.3827, 0.699], ["O", 0.5756, 0.99, 0.0442], ["O", 0.2966, 0.3177, 0.7194], ["O", 0.2261, 0.7443, 0.3267], ["O", 0.0265, 0.8476, 0.2016], ["O", 0.2214, 0.8976, 0.5064], ["O", 0.7772, 0.163, 0.9724], ["O", 0.8227, 0.5625, 0.3272], ["O", 0.3379, 0.1647, 0.1337], ["O", 0.8337, 0.8564, 0.3982], ["Y", 0.0435, 0.8307, 0.3999], ["O", 0.9832, 0.6556, 0.4514], ["Ta", 0.4992, 0.1179, 0.5187], ["Ta", 0.9585, 0.7807, 0.7638], ["O", 0.7847, 0.3991, 0.8747], ["Ta", 0.2186, 0.204, 0.0307], ["O", 0.6272, 0.9825, 0.5022], ["Ta", 0.6738, 0.3126, 0.0029], ["O", 0.9447, 0.9922, 0.0358], ["O", 0.6241, 0.76, 0.5869], ["O", 0.4208, 0.5008, 0.5776], ["Y", 0.229, 0.8321, 0.699], ["O", 0.5791, 0.5894, 0.7861], ["O", 0.0838, 0.1645, 0.1342], ["Y", 0.2762, 0.5544, 0.2924], ["O", 0.1838, 0.9862, 0.2952], ["O", 0.0417, 0.9193, 0.7891], ["O", 0.5407, 0.0946, 0.6735], ["O", 0.921, 0.2468, 0.737], ["O", 0.7487, 0.8366, 0.0953], ["O", 0.6168, 0.6643, 0.2202], ["O", 0.5449, 0.7281, 0.9934], ["Ta", 0.9986, 0.5064, 0.3498], ["O", 0.9477, 0.3558, 0.3248], ["O", 0.7992, 0.3698, 0.1368], ["Ta", 0.7351, 0.9853, 0.369], ["O", 0.7739, 0.0606, 0.2083], ["O", 0.3646, 0.5504, 0.8583], ["O", 0.5505, 0.3048, 0.8982], ["O", 0.3863, 0.0372, 0.3908], ["O", 0.6286, 0.551, 0.5026], ["Y", 0.5039, 0.0994, 0.212], ["O", 0.1808, 0.2225, 0.3975]]}, "run_times": ["r²SCAN and HSE06 on the channel's crystal in our DFT code (8 atoms): 8 s on 16 vCPUs (Intel Xeon).", "melt, quench and vibrations of the glass with PET-MAD, 6 runs (99 atoms): 1,060 to 2,200 s each on 4 vCPUs (AMD EPYC, Intel Xeon).", "r²SCAN relaxation of the glass in our DFT code, 6 runs (99 atoms): 220 to 513 s each on 16 vCPUs (AMD EPYC, Intel Xeon).", "levels of the glass in our DFT code, once with HSE06 and twice with dielectric-dependent PBE0, 6 runs (99 atoms): 176 to 459 s each on 16 vCPUs (AMD EPYC, Intel Xeon).", "melt and quench of the insulator on the channel with PET-MAD, 10 runs (273 atoms): 1,175 to 2,125 s each on 16 vCPUs (AMD EPYC, Intel Xeon).", "r²SCAN relaxation of the stack in our DFT code, 10 runs (369 atoms): 215 to 579 s each on 16 vCPUs (AMD EPYC, Intel Xeon)."]}